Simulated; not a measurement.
{"formula": "Na2Ge3P3", "space_group": "C2/m", "property": "point defect", "of": {"defect": "Ge vacancy", "site": ["Ge", "4i", 0.3273, 0, 0.2376]}, "method": {"name": "DD-RSH-CAM supercell at one k-point, with the atoms held where r²SCAN left them after a search in PBEsol, and corrected for its size", "program": "VASP 6.6.1, with our DFT code for the band gap and the permittivities, and pydefect 0.10.1 for the correction"}, "notes": ["VASP then ran DD-RSH-CAM on four of the defect's structures and on the perfect cell, with the atoms held. Those are the states that were stable in r²SCAN or might become so, and the hybrid hasn't tested any other charge. The valence-band top is the perfect cell's highest level, moved by r²SCAN's step from its k-point to the true top, and the gap of 1.9 eV is DD-RSH-CAM's by our DFT code. DD-RSH-CAM's share of exact exchange falls from 100% at short range to 13% at long range, which is the inverse of the crystal's electronic permittivity, and is half way between at 0.4 Å.", "The remaining notes are on the crystal's structure and ground state.", "The gap in r²SCAN is typically 20 to 30% too narrow, by our tests."], "caution": "Some of these results are doubtful; see the notes after them.", "values": {"host_band_gap_eV": 1.91, "further_charges_may_be_stable": true}, "structure": {"cell": {"a": 17.614, "b": 3.615, "c": 11.374, "beta": 93.06}, "sites": [["Na", "4i", 0.1531, 0, 0.0345], ["Na", "4i", 0.1674, 0, 0.3608], ["Ge", "4i", 0.01, 0, 0.207], ["Ge", "4i", 0.0433, 0, 0.5885], ["Ge", "4i", 0.3273, 0, 0.2376], ["P", "4i", 0.2522, 0, 0.804], ["P", "4i", 0.373, 0, 0.4373], ["P", "4i", 0.4356, 0, 0.1288]], "relaxed_in": "r²SCAN", "starting_structure": "a calculated one from the Open Quantum Materials Database"}, "ground_state": {"method": "r²SCAN", "program": "our DFT code", "energy_above_hull_meV_per_atom": 0, "magnetic_order": "none"}, "notes_on_the_results": {"notes": ["Charges from +2 to −2 were calculated, in a supercell of 48 atoms whose images lie 10.3 Å apart. There, at one mean-value k-point, away from Γ, VASP relaxed 20 defect structures with PBEsol, and then, with r²SCAN, the best at each charge that the defect held. A relaxation stops, often at its first step in the second functional, once it is predicted to gain under 4 meV more in the first or 8 meV in the second, and that gain is counted. One that runs out of steps may have up to 50 meV left. The size correction (after Kumagai and Oba) uses a static permittivity of 11.3 to 13.0 by axis. Of three sites it is on the one that is lowest at a charge of 0, by 0.90 and 1.17 eV in PBEsol. Its other charges were started only there, and on another site its levels may differ.", "As the Fermi level rises through the gap, the defect's charge seems to go from +2 to +1, then 0. (+2/+1) lies 0.19 eV above the valence-band top and 1.72 eV below the conduction-band bottom. (+1/0) lies 0.31 eV above the valence-band top and 1.60 eV below the conduction-band bottom. No negative state was found to be stable in the gap (though the crossing (0/−2) lies only 0.12 eV inside the conduction band).", "Counting from the valence-band top, the study from r²SCAN's energies, in HSE06's gap of 1.7 eV, has (+1/0) at 0.06 eV; (0/−2) unsettled at 1.72 eV. That puts (+1/0) 1.67 eV below HSE06's conduction-band bottom.", "At a charge of 0, one P atom nearby moves 2.3 Å, into the empty site, and then has 3 P at 2.19 to 2.23 Å. At a charge of +1, with one unpaired electron and 49% of the atoms' spin on one Ge, one P atom nearby moves 2.3 Å, into the empty site, and then has 3 P at 2.21 Å. At a charge of +2, one P atom nearby moves 2.3 Å, into the empty site, and then has 3 P at 2.21 Å.", "That near the valence-band top, and at so high a charge, (+2/+1) may not lie in the gap at all, given the error of the correction for the cell's size.", "At a charge of 0, +1 and +2 it has in effect become P on Ge's site beside a vacancy of P. No barrier to that change was calculated, so a plain vacancy may persist, with other levels. Only the nearest neighbours are listed, so longer bonds may be left out.", "The study in r²SCAN has these doubts, which the hybrid hasn't tested. Two or more of the vacancy's holes can bond the anions around it in many ways, and the search began from few of those. In our tests on cations' vacancies a wider one lowered some states by over 1 eV, and changed the stable charges of 25 of 38, mostly by adding a positive one low in the gap. So at the charges that hold that many holes the energy may be too high, and a stable charge or a level may be missing or wrong. A separate search, for the crystal's doping limits, found this defect lower, with a formation energy at the valence-band top of 4.06 eV at a charge of −2 and 5.93 eV at −3, though perhaps on another site. So a stable charge or a level may be missing or wrong here.", "The charge +1 is stable by only 0.06 eV, which is within this method's error, so it may not be stable at all."], "on_the_method": {"known_error": "This sort of defect wasn't checked systematically, but donors' levels deeper than 0.1 eV were 0.4 eV from measured ones on average, and anion vacancies' 0.2 eV."}}, "run_times": {"this_property": ["Our DFT code, r²SCAN DFPT permittivity and Born charges with their ground state (16 atoms, 60 k-points, further k-points of its own for the field's response): 72 s on 16 vCPUs (AMD EPYC).", "Our DFT code, RPA@r²SCAN dielectric matrix at one q-point with its ground state (16 atoms, 3 k-points, 1,509 empty bands, 150 eV screening cutoff): 34 s on 16 vCPUs (AMD EPYC).", "Our DFT code, DD-RSH-CAM single point (16 atoms, 60 k-points): 2.8 min on 32 vCPUs (Intel Xeon).", "Our DFT code, DD-RSH-CAM's screened stand-in single point with band energies (16 atoms, 60 k-points, bands at 6 k-points): 4.4 min on 32 vCPUs (Intel Xeon).", "Our DFT code, r²SCAN single point (16 atoms, 48 k-points): 19 s on 4 vCPUs (Intel Xeon).", "Our DFT code, HSE06 single point with band energies (16 atoms, 60 k-points, bands at 6 k-points): 2.5 min on 32 vCPUs (Intel Xeon).", "Our DFT code, r²SCAN single point with band energies (16 atoms, 60 k-points, bands at 4 k-points): 24 s on 4 vCPUs (Intel Xeon).", "Our DFT code, r²SCAN DFPT Γ-point phonons, permittivity and Born charges with their ground state (16 atoms, 60 k-points, further k-points of its own for the field's response): 80 s on 16 vCPUs (AMD EPYC).", "pydefect, finite-size charge corrections, 19 runs: 2 to 3 s each on 4 vCPUs, summing to 44 s.", "Its runs, timed or not, include those on the perfect crystal, and the semilocal search for the defect's structures."]}}